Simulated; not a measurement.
{"formula": "LaZrF7", "space_group": "P2_1", "property": "piezoelectric response", "method": {"name": "r²SCAN, from the Berry phases and stresses of strained cells, the Born charges and the vibrations at Γ, at 0 K", "program": "dft", "known_error": "In our tests of r²SCAN on three crystals like wurtzite, d₃₃ was 2 to 20% from the measured one, and a soft crystal's coefficients, or those whose electrons' and atoms' parts largely cancel, can be much further off."}, "notes": ["The coefficients are the independent ones of one domain, in Voigt's notation, with x along a and y in the plane of a and b. e is for a held strain, and d for a free crystal. Both change sign in the inverted crystal.", "The remaining notes are on the crystal's structure and ground state.", "The gap of a halide in r²SCAN is typically 25 to 35% too narrow, by our tests."], "caution": "Some of these results are doubtful; see the notes after them.", "values": {"largest_longitudinal_e_C_per_m2": 0.24, "largest_longitudinal_d_pC_per_N": null, "largest_shear_d_pC_per_N": null, "size_of_hydrostatic_d_pC_per_N": null, "largest_longitudinal_g_mV_m_per_N": 102, "largest_thickness_coupling_k2_percent": 1.2, "largest_shear_thickness_coupling_k2_percent": 0.8, "largest_clamped_film_e31f_C_per_m2": 0.11, "largest_harvesting_figure_GPa": 0.16, "e_C_per_m2": {"e14": 0.03, "e16": -0.17, "e21": -0.12, "e22": -0.22, "e23": -0.08, "e25": 0.01, "e34": -0.01, "e36": -0.04}, "d_pC_per_N": null, "elastic_constants_GPa": {"C11": 80.0, "C12": 49.2, "C13": 25.3, "C22": 51.1, "C23": 15.7, "C33": 110, "C44": 17.1, "C55": 17.1, "C66": 61.6, "C15": 4.5, "C25": 7.8, "C35": -6.9, "C46": 1.9}}, "structure": {"cell": {"a": 6.36, "b": 5.91, "c": 8.548, "beta": 102.51}, "sites": [["La", "2a", 0.1581, 0, 0.1877], ["Zr", "2a", 0.3103, 0.0101, 0.7234], ["F", "2a", 0.0711, 0.7832, 0.7127], ["F", "2a", 0.0617, 0.6778, 0.0288], ["F", "2a", 0.1028, 0.2722, 0.7074], ["F", "2a", 0.2636, 1.0009, 0.4834], ["F", "2a", 0.3536, 0.019, 0.9637], ["F", "2a", 0.4579, 0.7449, 0.2696], ["F", "2a", 0.4552, 0.2734, 0.2564]], "relaxed_in": "r²SCAN", "starting_structure": "a calculated one from the Materials Project"}, "ground_state": {"method": "r²SCAN", "program": "dft", "energy_above_hull_meV_per_atom": 33, "magnetic_order": "none"}, "notes_on_the_results": {"notes": ["Strain coefficients, for a free crystal, as calculated but too unsure to count: d₁₄ = 2.0, d₁₆ = −2.8, d₂₁ = 3.1, d₂₂ = −7.8, d₂₃ = −0.1, d₂₅ = 3.6, d₃₄ = −0.6 and d₃₆ = −0.6 pC/N.", "The longitudinal e is largest in size along (x, y, z) = (0.60, 0.80, 0.00), at −0.24 C/m². Of that, +0.01 comes from the electrons with the atoms held, and −0.25 from the atoms' shifts.", "A plate's most nearly longitudinal thickness vibration has a coupling k² of up to 1.2%, with the plate's normal along b. Along it, the static permittivity with the cell held is 8.5, and the stiffness against stretching is 51 GPa. A shear thickness vibration's k² is up to 0.8%, with the normal along (x, y, z) = (0.51, 0.85, 0.14). Its motion is along (x, y, z) = (−0.61, 0.73, −0.30), with an e of 0.07 C/m² in size and a stiffness at zero field of 9.3 GPa. The static permittivity along that normal is 8.3.", "In a film that its substrate holds in the plane, the transverse coefficient e₃₁,f, which is the charge on its faces for a stretch in the plane, is up to 0.11 C/m² in size, with the film's normal along (x, y, z) = (0.21, 0.98, 0.00). With that normal, e₃₁,f is +0.11 C/m² for a stretch along (x, y, z) = (0.91, −0.19, 0.37), against −0.02 for one across that. Of the +0.11, −0.04 comes from the electrons with the atoms held, and +0.15 from the atoms' shifts, to which the vibration at 341 cm⁻¹ (95% F, by kinetic energy) gives +0.12. The harvesting figure e₃₁,f²/ε is up to 0.16 GPa, with the normal along (x, y, z) = (0.55, 0.66, 0.51), where the film's relative permittivity is 7.9.", "The strain coefficients d are too unsure to count one by one, since together they would change by more than a quarter with C₁₁, C₂₂, … C₆₆ each 1 GPa stiffer and the vibrations stiffer by their likely error. Most of that change comes from the vibrations, the lowest of which is at 33 cm⁻¹. So stiffened, the largest longitudinal d would be 5.8 pC/N and the largest shear coefficient would be 6.3 pC/N. A plate's largest voltage coefficient g is less sensitive, and is 102 mV m/N in size, with the field along b. The hydrostatic coefficient is too unsure to count as a result, since a small error in the forces would change it by more than a quarter. The least principal strain coefficient for a field along the polar axis is too unsure to count as a result, since a small error in the forces would change it by more than a quarter.", "Those oversensitive figures came out as follows: the largest longitudinal d 7.8 pC/N, the largest shear coefficient 8.8 pC/N, the hydrostatic coefficient 4.8 pC/N and the least principal strain coefficient −3.9 pC/N."]}, "run_times": {"this_property": ["r²SCAN DFPT Γ-point phonons, permittivity and Born charges with their ground state (18 atoms, 36 k-points, further k-points of its own for the field's response): 41 s on 16 vCPUs (AMD EPYC).", "r²SCAN single point with Berry-phase polarisation, 5 runs (18 atoms, 60 k-points): 30 to 39 s each on 4 vCPUs (Intel Xeon), summing to 2.8 min.", "r²SCAN single point with Berry-phase polarisation, 4 runs (18 atoms, 60 k-points): 8 to 27 s each on 16 vCPUs, summing to 57 s.", "Together these used 37 vCPU-minutes."]}}